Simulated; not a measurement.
{"formula": "KN3O4", "space_group": "P2_1/c", "property": "band gap", "method": {"name": "HSE06, without phonons or spin–orbit coupling, but for the values that name the coupling", "program": "dft", "known_error": "In our tests on crystals other than halides to which it gave 4 to 6 eV, HSE06 missed 14 measured band gaps by 0.4 eV on average, nearly always too narrow, and 28 edges of absorption by as much, either way."}, "notes": ["HSE06's band edges were sought on its k-mesh, at points where the ground state's bands lie at or near their edges, and where its own levels pointed to a narrower gap. So a place that symmetry doesn't fix is usually taken from those bands, and is only rough.", "Coordinates of k are in the reciprocal axes of the conventional cell."], "structure": {"cell": {"a": 6.629, "b": 9.067, "c": 9.146, "beta": 128.62}, "sites": [["K", "4e", 0.0239, 0.1544, 0.1664], ["N", "4e", 0.353, 0.1241, 0.5946], ["N", "4e", 0.3802, 0.0401, 0.7315], ["N", "4e", 0.4235, 0.6596, 0.8723], ["O", "4e", 0.1842, 0.0411, 0.7194], ["O", "4e", 0.2081, 0.6603, 0.7162], ["O", "4e", 0.4294, 0.036, 0.1559], ["O", "4e", 0.455, 0.7018, 0.0145]], "relaxed_in": "r²SCAN", "starting_structure": "a measured one from the Crystallography Open Database"}, "values": {"band_gap_eV": 4.51, "gap_type": "indirect, but nearly direct", "valence_top_at": "Γ", "conduction_bottom_at": "near k = (0.13, 0.06, −0.47)", "least_direct_gap_eV": 4.53, "least_direct_gap_at": "Γ", "band_gap_with_spin_orbit_eV": 4.51}, "ground_state": {"method": "r²SCAN", "program": "dft", "energy_above_hull_meV_per_atom": 251, "band_gap_eV": 3.36, "magnetic_order": "none"}, "notes_on_the_results": {"notes": ["Spin–orbit coupling doesn't change the gap in r²SCAN on this structure, and so is taken not to change HSE06's."]}, "run_times": {"this_property": ["HSE06 single point with band energies (32 atoms, 12 k-points, bands at 8 k-points): 17 s on 16 vCPUs (Intel Xeon 6975P-C).", "r²SCAN+SOC single point with band energies (32 atoms, 24 k-points, with a search for the band edges over many further k-points): 15 s on 16 vCPUs (AMD EPYC).", "Together these used 8.5 vCPU-minutes.", "Of these, the runs added for a study of the band edges with spin–orbit coupling (methods run: r²SCAN+SOC) used 4.0 vCPU-minutes.", "A calculation may also rest on runs that weren't added for it."]}}